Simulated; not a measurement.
{"formula": "Sc2Mn17C3", "space_group": "P1", "property": "relaxed structure and formation energy", "method": {"name": "r²SCAN", "program": "dft", "known_error": "On magnetic metals in our tests, it missed measured formation enthalpies by 0.08 eV per atom and volumes by 2% on average. Its competing phases and elements may have used any of our builds. Put on one zero, their energies agreed within 0.13 meV per atom in nine of ten, but about one magnetic run in fifty ended in another state."}, "notes": ["A learned potential took the relaxation's first steps, and DFT finished it. No distortion of lower symmetry was looked for, except any that an order of spins or orbitals brings, so the crystal may be unstable against one.", "The hull is built from a list of measured and predicted phases of these elements, in the same method. Most of those were relaxed by a learned potential and then loosely by DFT, which in a few left the potential's cell as it was.", "In our tests the cohesive energies of 22 transition metals missed by 0.4 eV per atom on average, and a compound carries its elements' errors in proportion.", "The states at the Fermi level are averaged over about 0.1 eV.", "A label such as Sc1 counts that element's sites, in the structure's order.", "The formation energy is relative to hcp Sc (ferromagnetic in r²SCAN, unlike the real metal; the moments lower that metal by about 40 meV per Sc atom), antiferromagnetic δ-Mn (lower in r²SCAN than its usual form) and graphite.", "Our list of phases has no other structure of this formula, so none was compared.", "r²SCAN can give a metal moments that are too large, or that the real one lacks, and can choose the wrong order.", "r²SCAN's large moments on Mn made several metals' volumes over 5% too large in our tests."], "caution": "Some of these results are doubtful; see the notes after them.", "values": {"formation_energy_eV_per_atom": -0.06, "energy_above_hull_meV_per_atom": 80, "cohesive_energy_eV_per_atom": 3.96, "band_gap_eV": 0.0, "states_at_fermi_level_per_eV_per_atom": 0.59, "unenhanced_sommerfeld_coefficient_mJ_per_K2_per_mol_of_atoms": 1.39, "density_g_per_cm3": 6.04, "volume_Å3_per_atom": 13.24, "magnetic_order": "ferrimagnetic", "kind_of_order_is_decided_in_this_method": true, "net_moment_μB_per_formula_unit": 3.06, "dimensions_of_bonding": 3, "is_polar": true, "nearest_neighbours_Å": {"Mn–C": 1.9, "Mn–Mn": 2.4, "Sc–C": 2.5}, "neighbours": {"Sc1 and Sc2": "3 C at 2.50 to 2.56 Å and 16 Mn at 2.99 to 3.36 Å", "Mn1, Mn2, Mn4, Mn5, Mn8 and Mn15": "1 C at 1.95 to 1.97 Å, 9 Mn at 2.47 to 2.86 Å and 2 Sc at 3.12 to 3.32 Å", "Mn3, Mn12 and Mn13": "10 Mn at 2.46 to 2.75 Å and 2 Sc at 3.26 to 3.36 Å", "Mn6, Mn7, Mn10, Mn11, Mn16 and Mn17": "1 C at 1.90 to 1.93 Å, 10 Mn at 2.40 to 2.85 Å and 2 Sc at 3.06 to 3.24 Å", "Mn9 and Mn14": "13 Mn at 2.57 to 2.86 Å and 1 Sc at 2.99 to 3.10 Å", "C1, C2 and C3": "4 Mn at 1.90 to 1.97 Å and 2 Sc at 2.50 to 2.56 Å [CMn₄Sc₂ octahedron, angles 86 to 94°]"}, "lowest_mixture_of_other_formulas": [{"formula": "Mn", "share_of_atoms": 0.682}, {"formula": "Sc3MnC4", "space_group": "Immm", "share_of_atoms": 0.242, "formation_energy_eV_per_atom": -0.554, "structure_is_by_analogy": true}, {"formula": "Mn4C", "space_group": "Pm-3m", "share_of_atoms": 0.076, "formation_energy_eV_per_atom": -0.076, "structure_is_from": "our own calculations"}], "energy_above_that_mixture_meV_per_atom": 80}, "structure": {"cell": {"a": 6.689, "b": 6.692, "c": 6.705, "alpha": 81.66, "beta": 81.5, "gamma": 81.62}, "sites": [["Sc", "1a", 0, 0, 0], ["Sc", "1a", 0.3436, 0.3441, 0.343], ["Mn", "1a", 0.0086, 0.0232, 0.531], ["Mn", "1a", 0.0144, 0.5117, 0.0366], ["Mn", "1a", 0.1667, 0.6664, 0.6752], ["Mn", "1a", 0.3037, 0.3171, 0.8299], ["Mn", "1a", 0.3059, 0.8148, 0.3337], ["Mn", "1a", 0.3725, 0.6784, 0.9466], ["Mn", "1a", 0.3901, 0.9609, 0.6659], ["Mn", "1a", 0.508, 0.019, 0.035], ["Mn", "1a", 0.5687, 0.5653, 0.5763], ["Mn", "1a", 0.6576, 0.3831, 0.9554], ["Mn", "1a", 0.6622, 0.9449, 0.3893], ["Mn", "1a", 0.6654, 0.1606, 0.6852], ["Mn", "1a", 0.6652, 0.668, 0.1649], ["Mn", "1a", 0.7631, 0.7619, 0.7695], ["Mn", "1a", 0.8183, 0.3104, 0.3272], ["Mn", "1a", 0.9383, 0.6718, 0.3884], ["Mn", "1a", 0.949, 0.3939, 0.6748], ["C", "1a", 0.165, 0.1692, 0.6718], ["C", "1a", 0.1655, 0.6692, 0.1739], ["C", "1a", 0.6674, 0.167, 0.1753]], "relaxed_in": "r²SCAN", "before_relaxation": {"source": "a guess, made by putting other elements into a known structure and scaling its cell", "space_group": "R-3m", "cell": {"a": 8.573, "c": 12.369}, "sites": [["Sc", "6c", 0, 0, 0.3421], ["Mn", "6c", 0, 0, 0.0952], ["Mn", "9d", 0.5, 0, 0.5], ["Mn", "18f", 0.2841, 0, 0], ["Mn", "18h", 0.163, 0.837, 0.1801], ["C", "9e", 0.5, 0, 0]]}}, "notes_on_the_results": {"notes": ["The crystal's relaxation began in space group R-3m with 22 atoms in the primitive cell, and didn't keep that symmetry.", "Through its 3 C, each Sc shares corners with 3 Sc (Sc–C–Sc 178°). That count leaves out Mn.", "A non-collinear magnetic order, of which none was calculated, is likely to be lower."]}, "run_times": {"relaxation_and_ground_state": ["The learned potential PET-OMat, first guess at the structure, which DFT may not use (22 atoms): 13 s on 4 vCPUs (AMD EPYC).", "r²SCAN single point, 5 runs (22 atoms, spin-polarised): from 47 s (175 k-points, light settings) to 4.5 min (50 k-points) on 16 vCPUs (Intel Xeon), summing to 10 min.", "r²SCAN relaxation, 11 runs (22 atoms, 175 k-points, spin-polarised): from 43 s (6 steps) to 10 min (17 steps) on 16 vCPUs (Intel Xeon), summing to 45 min.", "r²SCAN single point, 107 runs (spin-polarised): from 11 s (22 atoms, 6×6×6 k-mesh, light settings) to 47 min (44 atoms, 108 k-points, light settings) on 16 vCPUs, summing to 3.5 h.", "r²SCAN single point with band energies, 2 runs (22 atoms, 360 k-points, bands at 217 k-points, spin-polarised): 5.7 to 14 min each on 16 vCPUs (Intel Xeon).", "Together these used 77 vCPU-hours."]}}